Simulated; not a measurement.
{"formula": "NaLiHSiB3O8", "space_group": "P2_1/c", "property": "band gap", "method": {"name": "HSE06, without phonons or spin–orbit coupling, but for the values that name the coupling", "program": "dft"}, "structure": {"cell": {"a": 6.743, "b": 13.808, "c": 7.671, "beta": 124.17}, "sites": [["Na", "4e", 0.028, 0.0081, 0.2451], ["Li", "4e", 0.4587, 0.1994, 0.1296], ["H", "4e", 0.3108, 0.6146, 0.0522], ["Si", "4e", 0.0429, 0.7477, 0.706], ["B", "4e", 0.233, 0.1514, 0.6864], ["B", "4e", 0.3181, 0.6502, 0.5813], ["B", "4e", 0.464, 0.0055, 0.7155], ["O", "4e", 0.029, 0.1536, 0.7101], ["O", "4e", 0.1239, 0.6581, 0.3581], ["O", "4e", 0.1868, 0.222, 0.5235], ["O", "4e", 0.248, 0.0513, 0.6206], ["O", "4e", 0.2743, 0.7159, 0.7069], ["O", "4e", 0.3184, 0.5467, 0.644], ["O", "4e", 0.4537, 0.1734, 0.8844], ["O", "4e", 0.4679, 0.591, 0.1645]], "relaxed_in": "r²SCAN", "starting_structure": "a measured one from the Crystallography Open Database"}, "values": {"band_gap_eV": 7.22, "gap_type": "direct", "valence_top_at": "Γ", "conduction_bottom_at": "Γ", "least_direct_gap_eV": 7.22, "band_gap_with_spin_orbit_eV": 7.22}, "ground_state": {"method": "r²SCAN", "program": "dft", "energy_above_hull_meV_per_atom": 0, "band_gap_eV": 6.02, "magnetic_order": "none"}, "notes_on_the_results": {"notes": ["Spin–orbit coupling doesn't change the gap in r²SCAN on this structure, and so is taken not to change HSE06's."], "on_the_method": {"known_error": "In our tests on 19 crystals other than halides to which it gave over 6 eV, HSE06 missed the measured gap, mostly an edge of absorption, by 0.65 eV on average, and was usually too narrow."}}, "run_times": {"this_property": ["HSE06 single point with band energies (60 atoms, 12 k-points, bands at 6 k-points): 40 s on 16 vCPUs (AMD EPYC).", "r²SCAN+SOC single point with band energies (60 atoms, 18 k-points, with a search for the band edges over many further k-points): 41 s on 16 vCPUs (AMD EPYC).", "Together these used 22 vCPU-minutes.", "Of these, the runs added for a study of the band edges with spin–orbit coupling (methods run: r²SCAN+SOC) used 11 vCPU-minutes.", "A calculation may also rest on runs that weren't added for it."]}}